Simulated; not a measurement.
{"property": "capture of carriers at a defect's level", "host": "Hf₀.₅Zr₀.₅O₂ in hafnia's polar orthorhombic form, with Hf and Zr in alternate (001) planes", "formula": "HfZrO4", "space_group": "Pc", "defect": "Rh on a site of Hf", "symbol": "Rh_Hf", "level": "(-2/-3)", "method": "Every value is calculated by DFT, and not measured, in our plane-wave PAW DFT code. Each is under its method's name: the screened hybrid HSE06; DD-r²SCAN, which is r²SCAN with a share of 1/ε∞ = 0.205 of unscreened exact exchange; the middle-range hybrid HISS; or plain r²SCAN, whose gap is too narrow. The cell has 144 sites, on r²SCAN's lattice, with one mean-value k-point and smooth cutoffs centred on 510 eV (HSE06 and HISS) and 540 eV (DD-r²SCAN and r²SCAN). Each charge's start came from a search of many sites, shapes and spins in r²SCAN and HSE06. HSE06 relaxed those starts. To find two states that a downhill path joins, one charge's structure is then given the other charge and relaxed. Each method relaxed both states at those spins, and followed each along the line through the minima, with closed shells kept unpolarised. Lower electronic states were searched for at both minima's structures, and not at the other points. The points take a looser SCF tolerance than the default, which moved a test's energy by under 0.2 meV. Where the carrier leaves its orbital on the defect, the difference of the two curves is extended as a straight line. Levels have Kumagai and Oba's correction (Phys. Rev. B 89, 195205), and count from that method's own band edges. The ions beyond the cell are added, as a second vibration that a point charge displaces, to the relaxation energies, Huang–Rhys factors, light, barriers and cross-sections. Cross-sections follow Alkauskas, Yan and Van de Walle (Phys. Rev. B 90, 075202), on each method's anharmonic curves. All take HSE06's electron–phonon coupling with the bands within 26 meV of the edge, uncorrected for the cell's charge, and a point charge's Sommerfeld factor at HSE06's harmonic mean mass. That analysis is by our own code. There is no spin–orbit coupling, dispersion term, vibrational entropy or narrowing of the gap by vibrations.", "lab_check": {"result": "This kind missed most of the marks that were set before it was compared with measurements. Only its levels passed. The figures are HSE06's, mostly for Si, Ge and GaN, and no gate oxide or silicon nitride was checked.", "levels": "Passed in HSE06 and DD-r²SCAN, and missed in the other two. 55 of 57 were found, and missed by 0.13 eV on average (10% of the gap), and by up to 0.67. DD-r²SCAN's missed by 0.13, HISS's by 0.18 and r²SCAN's by 0.28. Differences within a host missed by 0.14 eV, which is 90% of their mean size, though those over 0.2 eV had the right sign in 93% of pairs. The only three in oxides (Ga₂O₃ and ZnO) were all about 0.4 eV too shallow (34 to 71% of their depth). HSE06's gaps of GaN and AlN are 8% too narrow, and the other hybrids' 5 to 16% too wide. Oxides' gaps may be further off.", "relaxation_energies": "Missed. 20 were too large by 0.17 eV on average (53% of the measured mean), as an offset and not a factor, and the other hybrids' were larger still. In GaN about 0.07 eV of that comes from how the measured ones are defined. Changes within a host were good to 28%, and those over 0.1 eV had the right sign in 96% of pairs. Ten phonon energies were 37% too low, largely as they leave out the ions beyond the cell.", "light": "Missed. All 16 energies were too low, by 0.45 eV on average (17%; DD-r²SCAN's missed by 12% and HISS's by 11%) and by up to 1.3 in ZnO, though changes over 0.2 eV within a host all had the right sign. Ten widths in GaN were within 11% on average, but their order was unreliable.", "cross_sections": "Missed badly. 30 of 44 got a value. The 16 that release under three times their relaxation energy were off by a median factor of 10, and by up to 10⁵. The other 14 were off by a median factor of about 6,000, and by up to 10¹⁰ or more, nearly all too low, as were all 7 at attractive centres.", "barriers": "Missed. The cross-sections' own had a value for only 11, which missed by 0.02 eV on average, or as much as their size. Of the 16 classical barriers on the curves, 8 were under 0.1 eV, and the rest were 0.12 to 2.3 eV. So a high barrier or a small cross-section here doesn't show that the real capture is slow."}, "known_error": "A random sample, of 69 levels of 25 defects, was repeated in HSE06 in a cell about twice as large, at one k-point. In gaps over 2 eV the levels moved by 0.3% of the gap on average, the relaxation energies by 1.5% of their mean and the barriers by 5% of theirs. In narrower gaps those were 1.3%, 7% and 27%, the last mostly in a few cases. Cross-sections typically moved under twofold, but at worst by over 10⁵ (in Ge). By the later, fuller set of those repeats, about one in nine distances between the minima, and one in seven Huang–Rhys factors, moved by 10% or more. Searching 26 crossings in all coordinates changed their barriers by about 20% of their mean, and lowered 5 by over 0.1 eV. In a small cell, VASP's HSE06 repeated 172 sums of the two relaxation energies to 0.3% of their mean in the wider gaps, and to 0.5% in the narrower. In one more it ended in another electronic state, and was 55% higher. A barrier that rests on an extended curve is rough. Searching 47 defects again, with three times the random moves, found a state that was over 0.1 eV lower at 5 of their 154 stable charges (3%), all in oxides.", "definitions": "Q is the mass-weighted distance along the straight line from the higher charge's minimum (x = 0) to the lower's (x = 1). A charge's relaxation energy is its energy at the other's structure above its own minimum. Its phonon energy is from the cell's curvature along Q about that minimum, and its Huang–Rhys factor counts the phonons in its relaxation. A barrier on the curves is the least classical energy at which the two states meet, with the carrier at its band's edge. Tunnelling or a crossing off the line can make a real activation energy far lower, and a repulsive centre's field adds to it. Marcus's is (released − λ)²/4λ, for the mean relaxation energy λ, where the two are within twofold. A capture is inverted if it releases more than the final charge's relaxation energy. Light's energies are vertical ones, between the level and that band's edge. They're given where they lie in the gap and both charges keep the carrier on the defect, and don't show that it glows. A width is at half height, for a Gaussian. It takes one vibration along the line for all those in the cell, and so is narrower than they would give wherever soft and stiff ones both take part. A cross-section is for direct capture by many phonons alone, into one final structure, and is the coefficient over √(3kT/m), with the density-of-states mass. It leaves out capture through excited or hydrogen-like states, other vibrations, Auger capture and light, so a real one can be far larger. The carrier is taken to be in its band, though many oxides trap holes by themselves. A host's atom between the sites, with an empty site beside it, has sometimes just swung aside by about 1 Å, with its bonds whole. A small v is a vacancy.", "notes_with_values_in_HSE06_unless_they_name_another_method": ["In this host HSE06 traps a hole with no defect, about 0.35 eV from its band's edge. So a defect binds one only by as much as its level is deeper than that.", "Some of these results are doubtful; see the notes after them."], "band_gap_eV": {"HSE06": 5.62, "DD-r²SCAN": 6.33, "HISS": 6.49, "r²SCAN": 4.47}, "level_above_valence_band_eV": {"HSE06": 4.61, "DD-r²SCAN": 5.1, "HISS": 5.48, "r²SCAN": 3.71}, "distance_between_the_minima_u½Å": {"HSE06": 4.1, "DD-r²SCAN": 4.09, "HISS": 4.09, "r²SCAN": 3.9}, "longest_move_of_an_atom_Å": {"HSE06": 0.61, "DD-r²SCAN": 0.61, "HISS": 0.63, "r²SCAN": 0.56}, "part_of_each_relaxation_energy_from_ions_beyond_the_cell_eV": 0.29, "states": [{"charge": -2, "net_spin_μB": 1, "structure_in_HSE06": "One Rh lies 0.33 Å from a 7-fold site of Hf, with 6 O at 2.08 to 2.63 Å.", "relaxation_energy_eV": {"HSE06": 1.32, "DD-r²SCAN": 1.35, "HISS": 1.39, "r²SCAN": 1.22}, "phonon_energy_meV": {"HSE06": 24, "DD-r²SCAN": 24, "HISS": 26, "r²SCAN": 23}, "Huang_Rhys_factor": {"HSE06": 46.0, "DD-r²SCAN": 47.0, "HISS": 47.0, "r²SCAN": 43.0}}, {"charge": -3, "net_spin_μB": 0, "structure_in_HSE06": "One O lies between the sites, with 2 Zr at 2.00 to 2.05 Å, 1 Hf at 2.25 Å and 3 O at 2.41 to 2.55 Å. One Rh lies 0.47 Å from a 7-fold site of Hf, with 4 O at 2.04 to 2.29 Å. A 3-fold site of O is empty, 1.09 Å from the O and 1.72 Å from the Rh. Those two atoms are 2.66 Å apart.", "relaxation_energy_eV": {"HSE06": 1.34, "DD-r²SCAN": 1.38, "HISS": 1.41, "r²SCAN": 1.2}, "phonon_energy_meV": {"HSE06": 32, "DD-r²SCAN": 32, "HISS": 32, "r²SCAN": 31}, "Huang_Rhys_factor": {"HSE06": 37.0, "DD-r²SCAN": 37.0, "HISS": 38.0, "r²SCAN": 33.0}}], "electron_capture": {"reaction": "Rh_Hf(-2) + e⁻ → Rh_Hf(-3)", "centre": "repulsive", "energy_released_eV": {"HSE06": 1.01, "DD-r²SCAN": 1.23, "HISS": 1.02, "r²SCAN": 0.76}, "barrier_on_the_curves_eV": {"HSE06": 0.03, "DD-r²SCAN": 0.01, "HISS": 0.04, "r²SCAN": 0.06}, "Marcus's_barrier_eV": {"HSE06": 0.02, "DD-r²SCAN": 0.0, "HISS": 0.03, "r²SCAN": 0.04}, "absorbed_light_that_frees_the_carrier_eV": {"HSE06": 2.33, "DD-r²SCAN": 2.58, "HISS": 2.41, "r²SCAN": 1.98}, "direct_multiphonon_cross_section_at_300_K_cm²": {"HSE06": 3.9e-18, "DD-r²SCAN": 9e-18, "HISS": 2.7e-18, "r²SCAN": 1.2e-18}, "its_range_among_the_hybrids_in_decades": 0.5, "in_HSE06": {"coupling_eV_per_u½Å": 0.024, "coupling_taken_at": "Rh_Hf(-3)", "Sommerfeld_factor_at_300_K": 0.0004, "coefficient_at_300_K_cm³_per_s": 3.4e-11, "cross_section_cm²": {"150 K": 3.2e-19, "450 K": 1.2e-17}, "its_activation_energy_near_300_K_eV": 0.08}}, "hole_capture": {"reaction": "Rh_Hf(-3) + h⁺ → Rh_Hf(-2)", "centre": "attractive", "energy_released_eV": {"HSE06": 4.61, "DD-r²SCAN": 5.1, "HISS": 5.48, "r²SCAN": 3.71}, "barrier_rests_on_an_extended_curve_in": "HSE06, DD-r²SCAN and HISS", "barrier_on_the_curves_eV": {"HSE06": "over 2.5", "DD-r²SCAN": "over 2.5", "HISS": "over 2.5", "r²SCAN": "not found, as too few points count"}, "Marcus's_barrier_eV": {"HSE06": 2.02, "DD-r²SCAN": "over 2.5", "HISS": "over 2.5", "r²SCAN": 1.29}, "emitted_light_eV": {"HSE06": 3.29, "DD-r²SCAN": 3.76, "HISS": 4.08, "r²SCAN": 2.49}, "its_width_at_0_K_eV": {"HSE06": 0.49, "DD-r²SCAN": 0.49, "HISS": 0.5, "r²SCAN": 0.48}, "doubts_on_the_cross_section": "In HSE06 the capture releases over three times its relaxation energy, where one vibration gives far too little, and other routes usually take over. An attractive centre often captures much faster through its hydrogen-like states.", "direct_multiphonon_cross_section_at_300_K_cm²": {"HSE06": "under 1e-24", "DD-r²SCAN": "under 1e-24", "HISS": "under 1e-24"}, "in_HSE06": {"coupling_eV_per_u½Å": 0.028, "coupling_taken_at": "Rh_Hf(-3)", "Sommerfeld_factor_at_300_K": 27.0}}, "agreement_between_methods": {"the_level_lies": {"in the gap's upper half": "HSE06, DD-r²SCAN, HISS and r²SCAN"}, "the_lower_barrier_on_the_curves_is": {"the electron's": "HSE06, DD-r²SCAN and HISS"}, "the_electron's_capture_is": {"not inverted": "HSE06, DD-r²SCAN, HISS and r²SCAN"}, "the_hole's_capture_is": {"inverted": "HSE06, DD-r²SCAN, HISS and r²SCAN"}, "range_of_λ_among_the_hybrids_as_percent_of_its_mean": 5}, "atoms_in_HSE06": {"orbital_that_takes_the_carrier": "By Löwdin's projections at x = 0.5 and one k-point, which can make like atoms differ, it has 79% on Rh1 (mostly d) and 6% on O5 (mostly p), and 1% on the half of the atoms that is furthest from the defect.", "bonds_and_near_distances_that_change_most_Å_from_-2_to_-3": ["Hf1–O5 2.931 → 2.247", "O5–Rh1 2.263 → 2.659", "O8–Zr3 3.243 → 2.987", "O4–Rh1 2.151 → 2.289", "Zr1–O8 2.230 → 2.333", "O7–Zr2 2.177 → 2.262"], "columns": "atom | place at x = 0, in Å from the defect's middle | move to x = 1, in Å | moments at x = 0 and 1, in μB | Bader charges likewise", "nearest_atoms": ["Rh1 | 0.00 0.00 0.00 | 0.06 0.17 0.01 | 0.82 0.00 | 1.10 0.62", "O1 | -1.04 1.53 -0.94 | 0.01 0.06 -0.02 | 0.00 0.00 | -1.28 -1.28", "O2 | 1.61 0.85 -1.00 | 0.01 0.03 -0.09 | 0.00 0.00 | -1.29 -1.28", "O3 | 1.11 -1.51 1.01 | 0.00 0.05 -0.01 | 0.01 0.00 | -1.31 -1.33", "O4 | -1.56 -1.12 0.98 | -0.02 0.02 0.01 | 0.01 0.00 | -1.30 -1.32", "O5 | 0.37 0.80 2.08 | -0.13 -0.23 0.55 | 0.08 0.00 | -1.29 -1.33", "O6 | 1.09 -1.75 -1.64 | 0.03 -0.05 -0.03 | 0.03 0.00 | -1.35 -1.35", "Zr1 | 2.16 -0.18 2.33 | -0.04 -0.03 0.02 | 0.00 0.00 | 2.72 2.68", "Zr2 | -0.50 2.53 2.36 | 0.02 -0.11 0.00 | 0.01 0.00 | 2.71 2.68", "O7 | -1.54 3.90 1.02 | 0.00 -0.02 -0.02 | 0.00 0.00 | -1.40 -1.40", "O8 | 1.69 0.76 4.29 | 0.12 -0.08 0.19 | 0.01 0.00 | -1.37 -1.37", "Hf1 | -0.12 -0.16 4.81 | 0.03 0.04 -0.07 | 0.00 0.00 | 2.77 2.76", "Zr3 | 2.15 -0.18 7.36 | -0.02 0.01 -0.04 | 0.00 0.00 | 2.73 2.73"]}, "curves_in_HSE06": {"columns": "x | Q in u½Å | the cell's energy in eV above its own minimum, of Rh_Hf(-2) | of Rh_Hf(-3). Brackets mark a point that the curve leaves out, as one charge's electrons are changing their state there or before it, and a dash one that wasn't obtained.", "points": ["-1.31 | -5.39 | 2.610 | –", "-0.99 | -4.06 | 1.415 | (3.192)", "-0.68 | -2.77 | 0.624 | (2.354)", "-0.36 | -1.46 | 0.162 | 1.683", "0.00 | 0.00 | 0.000 | 1.053", "0.17 | 0.68 | 0.031 | 0.789", "0.33 | 1.37 | 0.120 | 0.549", "0.50 | 2.05 | 0.262 | 0.339", "0.67 | 2.73 | 0.457 | 0.168", "0.83 | 3.42 | 0.709 | 0.047", "1.00 | 4.10 | 1.037 | 0.000", "1.30 | 5.31 | 1.911 | 0.222", "1.47 | 6.01 | 2.704 | 0.655", "1.64 | 6.71 | 3.855 | 1.465", "1.79 | 7.34 | (5.331) | 2.678"]}, "host_crystal": {"primitive_cell_Å": ["0.0000 5.0511 0.0000", "-0.0077 0.0000 5.0781", "5.2654 0.0000 -0.0080"], "supercell_matrix": [[-2, 1, -1], [1, -2, -1], [-1, -2, 1]], "nearest_image_Å": 12.5, "means_over_directions_in_r²SCAN": {"optical_permittivity": 4.88, "static_permittivity": 23.6, "mean_longitudinal_optical_phonon_meV": 83}, "masses_of_one_band_and_valley_in_HSE06": {"electron": {"density_of_states": 1.8, "harmonic_mean": 1.8}, "hole": {"density_of_states": 2.5, "harmonic_mean": 1.7}}}, "notes_on_the_results": {"notes_with_values_in_HSE06_unless_they_name_another_method": ["This Rh_Hf(-3) lies 0.53 eV above the lowest that was found at that charge, and so is metastable. The level between the two charges' lowest states is at 4.08 eV from the valence band's edge.", "At the other charge's structure Rh_Hf(-3) has a lower electronic state than the one whose values are given: by 0.17 eV in HSE06 (net spin 2 μB), 0.40 eV in DD-r²SCAN (net spin 2 μB), 0.28 eV in HISS (net spin 2 μB) and 0.20 eV in r²SCAN (net spin 2 μB).", "In HSE06, DD-r²SCAN and HISS an atom moves by over 0.6 Å, so one straight vibration describes the change only roughly."]}, "run_times": ["HSE06 relaxation and search for lower electronic states in our DFT code, 4 runs (144 atoms): 29 to 77 s each on one H100.", "HSE06 in our DFT code: both charges' relaxations, the points of both curves, and the searches for lower electronic states (144 atoms): 333 s on one H100.", "HSE06 relaxation of the perfect supercell, and band edges in the primitive cell, in our DFT code (144 atoms): 24 s on one H200.", "HSE06 electron–phonon couplings with the band edges in our DFT code (144 atoms): 65 s on one H100.", "DD-r²SCAN in our DFT code: both charges' relaxations, the points of both curves, and the searches for lower electronic states (144 atoms): 444 s on one H100.", "DD-r²SCAN relaxation of the perfect supercell, and band edges in the primitive cell, in our DFT code (144 atoms): 24 s on one H200.", "HISS in our DFT code: both charges' relaxations, the points of both curves, and the searches for lower electronic states (144 atoms): 418 s on one H100.", "HISS relaxation of the perfect supercell, and band edges in the primitive cell, in our DFT code (144 atoms): 34 s on one H200.", "r²SCAN in our DFT code: both charges' relaxations, the points of both curves, and the searches for lower electronic states (144 atoms): 1,386 s on 32 vCPUs (AMD EPYC 9755).", "r²SCAN relaxation of the perfect supercell, and band edges in the primitive cell, in our DFT code (144 atoms): 17 s on 32 vCPUs (AMD EPYC)."]}